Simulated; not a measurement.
{"formula": "CaZn5Al7", "space_group": "Imm2", "property": "optical response and colour of a metal", "method": {"name": "r²SCAN", "program": "dft", "known_error": "In our tests on 21 metals, its reflectance near 633 nm missed the measured one by 4 percentage points in the median, but by 19 to 28 in copper, TiN and AuAl₂, and in an earlier test by 38 in VN."}, "notes": ["The spectrum is that of independent particles, without local fields or spin–orbit coupling. The free electrons' damping isn't calculated, but taken as 0.1 eV. The transitions between bands are smeared by 0.1 eV, and their lifetimes, which would smooth peaks and dips, are left out.", "A reflectance is a flat surface's at normal incidence, and the colour is that of its mirror reflection in daylight. They and ε are means over polarisations. The film is free-standing and has that mean ε, and the sunlight is AM1.5G. The sphere is far smaller than the wavelength, and a value for a range is a mean over photon energy.", "The lowest plasmon is taken as the first energy at which ε₁ rises through zero with an ε₂ under 2, or under 5 if that zero is sharp. The strongest peak of energy loss can lie far higher. Over 8 eV ε₁ often grazes zero, so the plasmon can be many eV wide, and another zero could have counted. Its energy hasn't been tested against measurement."], "values": {"unscreened_plasma_energy_of_free_electrons_eV": 6.2, "least_unscreened_plasma_energy_over_polarisations_eV": 6.0, "polarisation_of_plasmon_and_onset": "none, as they are those of the mean ε", "lowest_plasmon_eV": 14.13, "interband_onset_eV": null, "reflectance_percent": {"450 nm": 80, "550 nm": 81, "633 nm": 82, "650 nm": 82}, "permittivity_at_633_nm": {"ε1": -34, "ε2": 28}, "interband_ε2": {"0.5 eV": 211, "0.75 eV": 125, "1 eV": 83, "1.25 eV": 59, "1.5 eV": 45, "2 eV": 26, "3 eV": 11, "5 eV": 2.5}, "plasmonic_quality_−ε1/ε2_at_633_nm": 1.2, "colour_CIELAB": {"L*": 92, "a*": 0, "b*": 1, "C*": 1}, "sunlight_absorbed_by_an_opaque_piece_percent": 17, "daylight_through_a_10_nm_film_percent": 12, "width_of_hyperbolic_range_eV": 0.0, "absorption_of_a_small_sphere_in_water_um2_per_um3": {"400 to 700 nm": 6.0, "700 to 1350 nm": 1.5}, "mean_interband_ε2_from_800_to_2500_nm": 94}, "structure": {"cell": {"a": 5.151, "b": 9.058, "c": 9.24}, "sites": [["Ca", "2a", 0, 0, 0], ["Zn", "2b", 0, 0.5, 0.2804], ["Zn", "8e", 0.2491, 0.2523, 0.2491], ["Al", "2a", 0, 0, 0.3549], ["Al", "2a", 0, 0, 0.6426], ["Al", "2b", 0, 0.5, 0.7192], ["Al", "4d", 0, 0.2813, 0.4993], ["Al", "4d", 0, 0.3541, 0.9984]], "relaxed_in": "r²SCAN", "starting_structure": "a calculated one from the Alexandria database"}, "ground_state": {"method": "r²SCAN", "program": "dft", "energy_above_hull_meV_per_atom": 69, "magnetic_order": "none"}, "notes_on_the_results": {"notes": ["The free electrons' plasma energy is 6.20 eV (6.0 along a, 6.0 along b and 6.6 along c). With the transitions between bands, the lowest plasmon lies at 14.13 eV, where the mean ε₁ rises through zero and ε₂, with the free electrons' part, is 0.32.", "The mean ε₂ of the transitions between bands is already over 1 at 0.3 eV, the lowest energy that is looked at, so no onset is given. A clear window, in which it stays under 1 just above the plasmon, is looked for only where the plasmon lies under 5 eV.", "At 633 nm, depending on the polarisation, it reflects 82% along a, 81% along b and 83% along c, a contrast of 3 points by the unrounded values.", "The absorption of a small sphere of it in water has no strong, clear peak between 0.5 and 5 eV, but rises to 60 μm² per μm³ by 5 eV. The sphere's plasmon needs ε₁ near −3.5 and a small ε₂."]}, "run_times": {"this_property": ["r²SCAN single point with independent-particle optics (13 atoms, 320 k-points, 80-point k-mesh for the optics, 120 bands, k·p interpolation between the k-points): 2.3 min on 4 vCPUs (AMD EPYC)."]}}